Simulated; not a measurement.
{"formula": "Au4InSn5", "space_group": "Immm", "property": "plasma frequency and Fermi velocity", "method": {"name": "r²SCAN", "program": "The DFT code and BoltzTraP2 26.3.1", "known_error": "In our tests on 28 metals, its plasma frequencies missed the measured ones by 13% in the median and were mostly too high, most of all in the magnets Fe and FeSn, at 1.7 and 2.6 times the measured."}, "notes": ["BoltzTraP2 interpolated the bands from 965 irreducible k-points. The sums over the Fermi surface are at 300 K, without spin–orbit coupling. The plasma frequency is Drude's, unscreened. All electrons are taken to have one mean free path λ, which isn't calculated. Correlations that make electrons heavier are left out."], "values": {"plasma_frequency_eV": 5.14, "rms_fermi_velocity_1e5_m_per_s": 8.44, "resistivity_times_mean_free_path_1e-16_ohm_m2": 16.5, "lowest_plasma_frequency_eV": 4.55, "highest_plasma_frequency_eV": 6.03, "resistivity_times_mean_free_path_along_best_axis_1e-16_ohm_m2": 12.8, "resistivity_times_mean_free_path_along_worst_axis_1e-16_ohm_m2": 20.5}, "structure": {"cell": {"a": 4.389, "b": 7.406, "c": 15.721}, "sites": [["Au", "4g", 0, 0.2367, 0], ["Au", "4i", 0, 0, 0.292], ["In", "2b", 0, 0.5, 0.5], ["Sn", "2c", 0.5, 0.5, 0], ["Sn", "8l", 0, 0.28, 0.1722]], "relaxed_in": "r²SCAN", "starting_structure": "a calculated one from the Alexandria database"}, "ground_state": {"method": "r²SCAN", "program": "dft", "energy_above_hull_meV_per_atom": 57, "magnetic_order": "none"}, "notes_on_the_results": {"notes": ["The plasma frequency is 6.03 eV along a, 4.73 along b and 4.55 along c, with a root mean square of 5.14. On their own k-mesh, these sums have 0.36 states per eV and atom at the Fermi level.", "The resistivity times λ is 12.8 × 10⁻¹⁶ Ω m² along a, 18.2 along b and 20.5 along c, with a harmonic mean of 16.5."]}, "run_times": {"this_property": ["r²SCAN single point with band energies, 7 runs (10 atoms, 200 k-points): from 13 s (bands at 77 k-points) to 38 s (bands at 965 k-points) on 16 vCPUs (AMD EPYC), summing to 3.3 min.", "BoltzTraP2, band interpolation and Boltzmann transport, 4 runs (10 atoms, 6 bands): from 7 s (77 irreducible k-points) to 15 s (454 irreducible k-points) on 4 vCPUs (AMD EPYC), summing to 42 s.", "Together these used 55 vCPU-minutes."]}}